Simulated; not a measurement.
{"formula": "CaMnSiO4(OH)", "space_group": "P2_12_12_1", "property": "orbital make-up of the electronic states", "method": {"name": "r²SCAN+U (U = 1.7 eV on Mn), with Löwdin's projections of the states", "program": "our DFT code", "known_error": "In our tests on eleven compounds of Cr to Ni, VASP's U, which acts on other orbitals than our DFT code's, gave the d states 1 to 9 points more of the valence edge, in one made the lowest empty state another band's, and moved the d states' centre up by up to 0.4 eV and the anion's p down by up to 0.6 in the five where those were compared, while another choice of orbitals often changes a share by 10 to 60% of itself."}, "notes": ["Our DFT code projects the states on free atoms' orbitals, made orthogonal by Löwdin's method, and our own script averages over energy, so counts and shares are approximate.", "A shell's centre is the mean energy of the middle 80% of its filled states, over all its element's atoms, and its marks are the means around their 10% and 90% points. Its count includes its share of the bonds, so a formally empty shell has one too.", "What a shell has below the lowest energy that is counted, as in the 2s bands of N, O and F, is left out, so its count can be short.", "Energies are from the valence-band top, and states are counted down to −12 eV. A shell may have gaps between its marks, so its centre is a mean and needn't be a level. Weight in a distant band can pull a mark far out, and the centre too.", "The U lowers the filled states of the shell that it acts on and raises the empty ones, so these figures depend on its size.", "The shares of the highest filled and the lowest empty state are means over any states that are degenerate with them. Those within 0.3 eV can differ, since a flatter band nearby can outweigh that state.", "The rest of the states lies in shells that aren't named, such as most elements' outer s, or in no orbital, as between the atoms. Most metals' empty p shells aren't projected on, so their neighbours' counts and shares take in part of that weight.", "The empty d shell of Ca is projected on for the shares, and not for the counts.", "The d shell of Ca is wide enough to take in part of the neighbours' states, so its weight in the filled states can be too high.", "The remaining notes are on the crystal's structure and ground state.", "In our tests on oxides, the gap in r²SCAN with a U missed measured ones by 0.5 eV on average, and was about as often too wide as too narrow.", "r²SCAN+U can choose the wrong magnetic order, or give one to a crystal that really has none."], "caution": "The crystal's structure or ground state is in some doubt; see the notes after the results.", "structure": {"cell": {"a": 5.856, "b": 7.237, "c": 8.714}, "sites": [["Ca", "4a", 0.0203, 0.1224, 0.3222], ["Mn", "4a", 0.2468, 0.2567, 0.9966], ["H", "4a", 0.0259, 0.9277, 0.9757], ["Si", "4a", 0.0114, 0.6315, 0.8185], ["O", "4a", 0.0024, 0.1071, 0.0591], ["O", "4a", 0.0096, 0.9566, 0.5643], ["O", "4a", 0.0793, 0.7992, 0.9408], ["O", "4a", 0.2271, 0.1599, 0.7751], ["O", "4a", 0.2382, 0.6236, 0.7092]], "relaxed_in": "r²SCAN+U (U = 1.7 eV on Mn)", "starting_structure": "a measured one from the Crystallography Open Database"}, "values": {"filled_shells": {"Mn 3d": {"electrons_per_atom": 4.9, "centre_eV": -3.87, "lower_mark_eV": -6.2, "upper_mark_eV": -1.2}, "H 1s": {"electrons_per_atom": 0.3, "centre_eV": -8.7, "lower_mark_eV": -9.4, "upper_mark_eV": -5.0}, "Si 3p": {"electrons_per_atom": 0.9, "centre_eV": -5.63, "lower_mark_eV": -8.0, "upper_mark_eV": -3.4}, "O 2p": {"electrons_per_atom": 5.2, "centre_eV": -3.98, "lower_mark_eV": -7.1, "upper_mark_eV": -2.1}}, "shares_within_0.3_eV_of_the_valence_band_top_percent": {"O 2p": 55, "Mn 3d": 41, "Si 3p": 1, "the rest": 3}, "shares_within_0.3_eV_of_the_conduction_band_bottom_percent": {"Mn 3d": 55, "O 2p": 34, "Si 3p": 1, "Ca 3d": 1, "the rest": 9}, "shares_of_the_highest_filled_state_percent": {"O 2p": 59, "Mn 3d": 38, "the rest": 2}, "shares_of_the_lowest_empty_state_percent": {"Mn 3d": 55, "O 2p": 31, "Si 3p": 2, "Ca 3d": 1, "the rest": 10}, "other_spins_edge_below_the_valence_band_top_eV": 1.88, "other_spins_edge_above_the_conduction_band_bottom_eV": 1.46, "top_and_bottom_have_opposite_spins": false}, "ground_state": {"method": "r²SCAN+U", "program": "our DFT code", "energy_above_hull_meV_per_atom": 0, "magnetic_order": "ferromagnetic"}, "notes_on_the_results": {"notes": ["The remaining notes are on the crystal's structure and ground state.", "The gap depends on the magnetic order: on the k-points of the final runs in r²SCAN+U, an order with opposed spins at +1.3 meV per Mn has a gap about 0.3 eV wider than the given order's.", "The electrons with a U may settle in several states, and this is the lowest that a search found in this cell."]}, "run_times": {"this_property": ["Our DFT code, r²SCAN+U single point with density of states, 2 runs (36 atoms, 60 k-points, 560-point k-mesh for the density of states, spin-polarised): 4.1 to 4.3 min each on 16 vCPUs (AMD EPYC).", "Of these, the runs added for the analysis of the shells (methods run: r²SCAN+U) used 65 vCPU-minutes.", "Of these, the runs added for the analysis of the band edges (methods run: r²SCAN+U) used 68 vCPU-minutes.", "A calculation may also rest on runs that weren't added for it."]}}